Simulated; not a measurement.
{"formula": "Mn2RhSi", "space_group": "F-43m", "property": "orbital make-up of the electronic states", "method": {"name": "r²SCAN, with Löwdin's projections of the states", "program": "our DFT code", "known_error": "In our tests on 61 crystals, our DFT code and VASP agreed within 0.05 eV on a centre and 1 point on a share nine times in ten, but another choice of orbitals often changes a share by 10 to 60% of itself, and typically moves a centre by 0.1 eV, or by 0.3 for an early metal's d and 0.7 for a metal's p."}, "notes": ["Our DFT code projects the states on free atoms' orbitals, made orthogonal by Löwdin's method, and our own script averages over energy, so counts and shares are approximate.", "A shell's centre is the mean energy of the middle 80% of its filled states, over all its element's atoms, and its marks are the means around their 10% and 90% points. Its count includes its share of the bonds, so a formally empty shell has one too.", "Energies are from the Fermi level, and states are counted down to −12 eV, or −17 for Si 3p. A shell may have gaps between its marks, so its centre is a mean and needn't be a level. Weight in a distant band can pull a mark far out, and the centre too.", "Densities of states are of both spins, and are converged to about 5%, except beside narrow peaks and in dips. Those at the Fermi level are averaged over about 0.1 eV, so beside a steep edge they take in its tail.", "The rest of the states lies in shells that aren't named, such as most elements' outer s, or in no orbital, as between the atoms. Most metals' empty p shells aren't projected on, so their neighbours' counts and shares take in part of that weight.", "The remaining notes are on the crystal's structure and ground state.", "r²SCAN can give a metal moments that are too large, or that the real one lacks, and can choose the wrong order.", "r²SCAN's large moments on Mn made several metals' volumes over 5% too large in our tests."], "caution": "The crystal's structure or ground state is in some doubt; see the notes after the results.", "structure": {"cell": {"a": 5.948}, "sites": [["Mn", "4a", 0, 0, 0], ["Mn", "4c", 0.25, 0.25, 0.25], ["Rh", "4b", 0.5, 0.5, 0.5], ["Si", "4d", 0.75, 0.75, 0.75]], "relaxed_in": "r²SCAN", "starting_structure": "a calculated one from the Open Quantum Materials Database"}, "values": {"filled_shells": {"Mn 3d": {"electrons_per_atom": 5.7, "centre_eV": -3.05, "lower_mark_eV": -5.1, "upper_mark_eV": -1.0}, "Rh 4d": {"electrons_per_atom": 8.5, "centre_eV": -3.38, "lower_mark_eV": -5.6, "upper_mark_eV": -1.2}, "Si 3p": {"electrons_per_atom": 3.3, "centre_eV": -4.39, "lower_mark_eV": -6.6, "upper_mark_eV": -0.9}}, "states_at_the_fermi_level_per_eV_per_atom": 0.75, "mean_states_per_eV_per_atom_in_ranges_from_the_fermi_level": {"−1.5 to 0 eV": 0.6, "−0.3 to 0 eV": 0.76, "0 to 0.3 eV": 0.62, "0 to 1.5 eV": 0.62}, "shares_at_the_fermi_level_percent": {"Mn 3d": 53, "Rh 4d": 21, "Si 3p": 14, "the rest": 11}, "states_at_the_fermi_level_per_eV_per_atom_of_its_element": {"Mn 3d": 0.8, "Rh 4d": 0.64, "Si 3p": 0.43}}, "ground_state": {"method": "r²SCAN", "program": "our DFT code", "energy_above_hull_meV_per_atom": 111, "magnetic_order": "antiferromagnetic", "kind_of_order_is_decided_in_this_method": false}, "notes_on_the_results": {"notes": ["Within 1.5 eV of the Fermi level the density of states, per eV and atom and averaged over about 0.1 eV, is highest (0.90) at the lower end of that range. Within 1.5 eV of the Fermi level it is lowest (0.28) at +0.35 eV.", "The remaining notes are on the crystal's structure and ground state.", "The magnetic order is undecided, since the lowest states are too close to rank with confidence.", "In its magnetic order, a distortion shifts atoms by up to 0.04 Å, which is averaged out in the structure that is given."]}, "run_times": {"this_property": ["Our DFT code, r²SCAN single point with density of states (8 atoms, 10×10×10 k-mesh, 18×18×18 k-mesh for the density of states, spin-polarised): 50 s on 16 vCPUs (AMD EPYC)."]}}